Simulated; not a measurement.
{"formula": "Cu4ScS4", "space_group": "I-42m", "property": "Bader charges", "method": {"name": "r²SCAN, with Bader's analysis of the density", "program": "our DFT code", "known_error": "In our tests on over 100 crystals, our DFT code's and VASP's mean charges of an element differed by 0.01 e in the median, and by about 0.3 e at most, in perchlorates, where our DFT code's match a calculation with all the electrons."}, "notes": ["Sites are numbered by element in the order of the structure's list, and are given only where an element's atoms differ by 0.05 e or more.", "A Bader charge is not an oxidation state: in a salt it's usually smaller, and in an alloy it also counts how the atoms share the space.", "Our own script averages the atoms' charges, and gives any maximum of the density on a bond between two like atoms of a non-metal or metalloid to those atoms.", "Electrons between the atoms, as in an electride, count as an atom's unless the density has a maximum there."], "structure": {"cell": {"a": 5.469, "c": 10.747}, "sites": [["Cu", "4c", 0, 0.5, 0], ["Cu", "4e", 0, 0, 0.2566], ["Sc", "2a", 0, 0, 0], ["S", "8i", 0.2457, 0.2457, 0.372]], "relaxed_in": "r²SCAN", "starting_structure": "a calculated one from the Alexandria database"}, "values": {"mean_charges_e": {"Cu": 0.51, "Sc": 1.65, "S": -0.92}, "charges_of_unlike_sites_e": {"Cu1": 0.46, "Cu2": 0.56}, "mean_basin_volumes_Å3": {"Cu": 14.0, "Sc": 9.9, "S": 23.7}}, "ground_state": {"method": "r²SCAN", "program": "our DFT code", "energy_above_hull_meV_per_atom": 118, "magnetic_order": "none"}, "run_times": {"this_property": ["Our DFT code, r²SCAN single point with Bader charges (9 atoms, 600 k-points): 45 s on 4 vCPUs (Intel Xeon)."]}}